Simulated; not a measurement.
{"formula": "Rb2Pt3S4", "space_group": "Fmmm", "property": "point defect", "of": {"defect": "Sr on Rb's site"}, "method": {"name": "r²SCAN+rVV10 supercell at one k-point, searched from several starting structures in PBEsol, corrected for its size, and set against HSE06's band edges", "program": "VASP 6.6.1, with our DFT code for the band edges and the permittivity, and pydefect 0.10.1 for the correction"}, "notes": ["Charges from +1 to −1 were calculated, in a supercell of 54 atoms whose images lie 10.9 Å apart. There, at one mean-value k-point, away from Γ, VASP relaxed ten defect structures with PBEsol, and then, with r²SCAN+rVV10, the best at each charge that the defect held. A relaxation stops, often at its first step in the second functional, once it is predicted to gain under 4 meV more in the first or 8 meV in the second, and that gain is counted. One that runs out of steps may have up to 50 meV left. The size correction (after Kumagai and Oba) uses a static permittivity of 6.9 to 10.1 by axis.", "Only the nearest neighbours are listed, so longer bonds may be left out.", "The remaining notes are on the crystal's structure and ground state.", "The gap in r²SCAN+rVV10 is typically 20 to 30% too narrow, by our tests."], "caution": "Some of these results are doubtful; see the notes after them.", "values": {"host_band_gap_eV": 2.37, "stable_charges": [1, 0], "further_charges_may_be_stable": true, "transition_levels": [{"charges": "+1/0", "above_valence_band_eV": null, "below_conduction_band_eV": null}], "formation_energy_with_fermi_level_at_valence_band_top_eV": {"+1": 0.7, "0": null}, "formation_energy_with_fermi_level_in_mid_gap_eV": 1.88, "growth_for_these_energies": {"favours_the_defect": "most", "chemical_potentials_from_elements_at_0_K_eV": {"Sr": -3.94, "Rb": -1.73}, "in_equilibrium_with": ["the phases into which the crystal would decompose, in its place", "elemental Pt", "solid Rb₂PtS₂ from the Materials Project", "solid SrS from the Materials Project"]}, "unpaired_electrons": {"+1": 0, "0": 1}}, "structure": {"cell": {"a": 6.344, "b": 10.894, "c": 12.715}, "sites": [["Rb", "8i", 0, 0, 0.3479], ["Pt", "4a", 0, 0, 0], ["Pt", "8e", 0.25, 0.25, 0], ["S", "16m", 0, 0.1671, 0.1172]], "relaxed_in": "r²SCAN+rVV10", "starting_structure": "a measured one from the Crystallography Open Database"}, "ground_state": {"method": "r²SCAN+rVV10", "program": "our DFT code", "energy_above_hull_meV_per_atom": 16, "magnetic_order": "none"}, "notes_on_the_results": {"notes": ["Aligned by the mean electrostatic potential, HSE06's valence-band top lies 0.49 eV below r²SCAN+rVV10's, and its conduction-band bottom 0.35 eV above r²SCAN+rVV10's, whose gap is 1.53 eV with the supercell's settings. These values leave out spin–orbit coupling, which narrows the ground state's gap by 0.02 eV. Unless it is said below, a deep level stays put while those edges move, so its depth changes by that edge's shift.", "It isn't known whether the defect can turn negative.", "At a charge of +1, it has 6 Pt at 3.48 to 3.51 Å, 8 S at 3.50 to 3.66 Å and 3 Rb at 3.87 to 4.25 Å, where Rb had 8 S at 3.45 to 3.68 Å, 6 Pt at 3.70 Å and 3 Rb at 3.87 to 4.03 Å. At a charge of 0 the defect has the localised electron. 30% of its orbital is on one Pt, with 29% in all on four S and 7% on another Pt nearby. The first Pt's 4 bonds to S, of 2.35 Å, lengthen by between 0.05 and 0.11 Å, and its bond to Sr, of 3.49 Å, shortens by 0.26 Å. The Pt moves 0.19 Å relative to those neighbours.", "These energies put the crystal 16 meV per atom above its competing phases of other formulas, which is within the functional's error, so it is taken as level with them, which narrows the chemical potentials' range or fixes them.", "The following capture's numbers are only for information, and aren't settled, since the energy of one of its two charges isn't. At a charge of 0 the defect can capture a hole from the valence-band top, which frees 2.00 eV. The atoms then move, by 3.0 amu^½ Å in mass-weighted distance, and give 0.32 eV to phonons, so the emission peaks at 1.68 eV. Of that relaxation, 0.08 eV is the correction for the cell's size, mostly for the ions' polarisation beyond it. The motion and its forces are only those within the cell. By the forces that set off that motion, the phonons' mean energy is 29 meV, and so the Huang–Rhys factor is 11. That makes the band 0.23 eV wide at half its height in the cold, and 0.32 eV at 300 K. The two states' parabolas cross 2.2 eV up, which is the classical barrier to capture without light. Any error in HSE06's gap passes into these energies.", "At a charge of −1 the extra electrons spread widely from each of the search's usual starting structures that settled in PBEsol, whose conduction band lies too low. So four distorted starting structures were relaxed again at a k-point where that band lies 0.19 eV higher. None gave a settled structure with those electrons localised in the gap. A DX centre isn't ruled out.", "At a charge of 0 the electron is loosely trapped. In our tests such ones came out up to 1.1 eV deeper than in HSE06, so that charge's energy and levels aren't settled.", "These numbers aren't settled, and are only for information. With the Fermi level at the valence-band top, the formation energy came out at 2.70 eV at a charge of 0. A localised carrier's energy is from an orbital of the distorted cell without it, and moves with its band edge from r²SCAN to HSE06. Counted from the valence-band top, the runs put the level (+1/0) at 2.00 eV.", "Another form of this crystal is 1 meV per atom lower, so this one may be unstable to a distortion that this supercell can't hold."], "on_the_method": {"known_error": "Twenty donors' levels were 0.15 eV from measured ones on average, but the seven deeper than 0.1 eV were 0.4 off and the worst 1.4; formation energies were 0.5 eV off for Schottky and Frenkel pairs, nearly all in halides, and a like calculation of neutral oxygen vacancies was 0.8 eV off."}}, "run_times": {"this_property": ["Our DFT code, r²SCAN single point, 2 runs (9 atoms): 6 s (45 k-points) and 10 s (180 k-points) on 4 vCPUs (AMD EPYC).", "Our DFT code, r²SCAN single point with band energies, 3 runs (9 atoms, 45 k-points): from 6 s (bands at 15 k-points) to 13 s (bands at 60 k-points) on 4 vCPUs (AMD EPYC), summing to 27 s.", "Our DFT code, HSE06 single point with band energies (9 atoms, 45 k-points, bands at 6 k-points): 73 s on 16 vCPUs (Intel Xeon).", "Our DFT code, r²SCAN single point with band energies (9 atoms, 5×5×5 k-mesh, bands at 4 k-points): 12 s on 4 vCPUs (Intel Xeon).", "Our DFT code, r²SCAN DFPT Γ-point phonons, permittivity and Born charges with their ground state (9 atoms, 105 k-points, further k-points of its own for the field's response): 27 s on 16 vCPUs (AMD EPYC).", "pydefect, finite-size charge corrections, 12 runs: 2 to 4 s each on 4 vCPUs (AMD EPYC), summing to 34 s.", "Its runs, timed or not, include those on the perfect crystal, and any on an element, but not those behind its hull of competing phases."]}}